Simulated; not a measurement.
{"formula": "Be(H2PO2)2", "space_group": "P4_12_12", "property": "point defect", "of": {"defect": "Ga on Be's site"}, "method": {"name": "HSE06 supercell at one k-point, with the atoms held where r²SCAN+rVV10 left them after a search in PBEsol, and corrected for its size", "program": "VASP 6.6.1, with our DFT code for the band gap and the permittivities, and pydefect 0.10.1 for the correction"}, "notes": ["Charges from +1 to −1 were calculated, in a supercell of 176 atoms whose images lie 10.0 Å apart. There, at one mean-value k-point, away from Γ, VASP relaxed twelve defect structures with PBEsol, and then, with r²SCAN+rVV10, the best at each charge that the defect held. A relaxation stops, often at its first step in the second functional, once it is predicted to gain under 4 meV more in the first or 8 meV in the second, and that gain is counted. One that runs out of steps may have up to 50 meV left. The size correction (after Kumagai and Oba) uses a static permittivity of 3.9 to 4.2 by axis.", "Only the nearest neighbours are listed, so longer bonds may be left out.", "The remaining notes are on the crystal's structure and ground state.", "The gap in r²SCAN+rVV10 is typically 20 to 30% too narrow, by our tests."], "caution": "Some of these results are doubtful; see the notes after them.", "values": {"host_band_gap_eV": 7.52, "stable_charges": [1, 0, -1], "transition_levels": [{"charges": "+1/0", "above_valence_band_eV": 4.71, "below_conduction_band_eV": 2.81}, {"charges": "0/-1", "above_valence_band_eV": 4.83, "below_conduction_band_eV": 2.69}]}, "structure": {"cell": {"a": 4.998, "c": 19.024}, "sites": [["Be", "4a", 0.01, 0.01, 0], ["H", "8b", 0.0075, 0.1623, 0.1851], ["H", "8b", 0.018, 0.4378, 0.3543], ["P", "8b", 0.0036, 0.4411, 0.1752], ["O", "8b", 0.0565, 0.2197, 0.9362], ["O", "8b", 0.0617, 0.7113, 0.9715]], "relaxed_in": "r²SCAN+rVV10", "starting_structure": "a measured one from the Crystallography Open Database"}, "ground_state": {"method": "r²SCAN+rVV10", "program": "our DFT code", "energy_above_hull_meV_per_atom": 32, "magnetic_order": "none"}, "notes_on_the_results": {"notes": ["VASP then ran HSE06 on three of the defect's structures and on the perfect cell, with the atoms held. Those are the states that were stable in r²SCAN or might become so, and the hybrid hasn't tested any other charge. The valence-band top is the perfect cell's highest level, moved by r²SCAN's step from its k-point to the true top, and the gap of 7.5 eV is HSE06's by our DFT code.", "As the Fermi level rises through the gap, the defect's charge goes from +1 to 0, then −1. (+1/0) lies 4.71 eV above the valence-band top and 2.81 eV below the conduction-band bottom. (0/−1) lies 4.83 eV above the valence-band top and 2.69 eV below the conduction-band bottom.", "Counting from the valence-band top, the study from r²SCAN+rVV10's energies, in the same gap, has (+1/0) at 4.50 eV; (0/−1) at 4.83 eV.", "At a charge of +1, it has 4 O at 1.83 Å, where Be had 4 O at 1.61 Å. At a charge of 0, with one unpaired electron and 57% of the atoms' spin on one Ga, it has 4 O at 1.92 to 2.04 Å, where Be had 4 O at 1.61 Å, and lies 0.5 Å off the site, and 4 O atoms have moved 0.6 to 0.7 Å off their sites. At a charge of −1, it has 4 O at 2.08 to 2.41 Å, where Be had 4 O at 1.61 Å, and lies 0.8 Å off the site, and 2 O atoms have moved 1.1 Å away from the defect's site.", "At a charge of −1 at least one starting structure didn't settle, or rearranged the whole cell, and is left out.", "The charge 0 is stable by only 0.06 eV, which is within this method's error, so it may not be stable at all. HSE06 often makes so wide a gap too narrow, by a few tenths of an eV or, in the widest, by over 2 eV, so levels may lie further from one edge or both than is given, and one just inside the true gap may be missed.", "The remaining notes are on the crystal's structure and ground state.", "Its volume ends 6% smaller than in the measured structure from which it began. The calculation leaves out thermal and zero-point expansion."], "on_the_method": {"known_error": "Twenty donors' levels were 0.13 eV from measured ones on average, but the eight deeper than 0.1 eV were 0.3 off and the worst 1.2."}}, "run_times": {"this_property": ["Our DFT code, r²SCAN single point (44 atoms, 32 k-points): 18 s on 4 vCPUs (AMD EPYC).", "Our DFT code, r²SCAN single point (44 atoms, 98 k-points): 16 s on 16 vCPUs (AMD EPYC).", "Our DFT code, r²SCAN single point with band energies (44 atoms, 32 k-points, bands at 26 k-points): 21 s on 16 vCPUs (AMD EPYC).", "Our DFT code, r²SCAN single point with band energies (44 atoms, 32 k-points, bands at 3 k-points): 21 s on 4 vCPUs (AMD EPYC).", "Our DFT code, HSE06 single point (44 atoms, 16 k-points): 65 s on 16 vCPUs (Intel Xeon).", "Our DFT code, r²SCAN single point with band energies (44 atoms, 36 k-points, bands at 4 k-points): 23 s on 4 vCPUs (Intel Xeon).", "Our DFT code, r²SCAN DFPT Γ-point phonons, permittivity and Born charges with their ground state (44 atoms, 32 k-points, further k-points of its own for the field's response): 2.6 min on 16 vCPUs (Intel Xeon).", "pydefect, finite-size charge corrections, 12 runs: 2 to 3 s each on 4 vCPUs, summing to 29 s.", "Its runs, timed or not, include those on the perfect crystal, and the semilocal search for the defect's structures."]}}